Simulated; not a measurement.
{"formula": "Rb3TlW2S8", "space_group": "P-3m1", "property": "Bader charges", "method": {"name": "r²SCAN+rVV10, with Bader's analysis of the density", "program": "our DFT code", "known_error": "In our tests on over 100 crystals, our DFT code's and VASP's mean charges of an element differed by 0.01 e in the median, and by about 0.3 e at most, in perchlorates, where our DFT code's match a calculation with all the electrons."}, "notes": ["Sites are numbered by element in the order of the structure's list, and are given only where an element's atoms differ by 0.05 e or more.", "A Bader charge is not an oxidation state: in a salt it's usually smaller, and in an alloy it also counts how the atoms share the space.", "Our own script averages the atoms' charges, and gives any maximum of the density on a bond between two like atoms of a non-metal or metalloid to those atoms.", "The values leave out spin–orbit coupling.", "The remaining notes are on the crystal's structure and ground state.", "The gap in r²SCAN+rVV10 is typically 20 to 30% too narrow, by our tests.", "With spin–orbit coupling a gap in r²SCAN+rVV10 is usually too narrow, so it needn't be nearer the real one than the gap without."], "values": {"mean_charges_e": {"Rb": 0.87, "Tl": 0.65, "W": 1.84, "S": -0.87}, "charges_of_unlike_sites_e": {"S1": -0.78, "S2": -0.89}, "mean_basin_volumes_Å3": {"Rb": 30.5, "Tl": 28.6, "W": 15.3, "S": 36.0}}, "structure": {"cell": {"a": 7.247, "c": 9.677}, "sites": [["Rb", "1a", 0, 0, 0], ["Rb", "2d", "1/3", "2/3", 0.3589], ["Tl", "1b", 0, 0, 0.5], ["W", "2d", "1/3", "2/3", 0.7971], ["S", "2d", "1/3", "2/3", 1.0204], ["S", "6i", 0.169, 0.831, 0.7184]], "relaxed_in": "r²SCAN+rVV10", "starting_structure": "a calculated one from the Alexandria database"}, "ground_state": {"method": "r²SCAN+rVV10", "program": "our DFT code", "energy_above_hull_meV_per_atom": 72, "magnetic_order": "none"}, "run_times": {"this_property": ["Our DFT code, r²SCAN+rVV10 single point with Bader charges (14 atoms, 100 k-points): 33 s on 4 vCPUs (Intel Xeon)."]}}